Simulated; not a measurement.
{"title": "Zn dissolved in RuAl", "series": ["Guests in RuAl, on the Al site", "Guests in RuAl, on the Ru site", "Zn in intermetallic compounds, on a host atom's site"], "method": "Plane-wave PAW DFT in our DFT code, in a neutral periodic cell of the ideal crystal, of fixed size, at 0 K, with no zero-point energy or spin–orbit coupling. The learned potential PET-MAD-S 1.6 proposed starting structures, and gives none of the values. r²SCAN relaxed them with quicker settings: a 2×2×2 k-mesh, a smearing of 0.2 eV, coarser grids, larger cores for a host's late metals, and plane waves that fade out around 390 eV. r²SCAN's energies are single points at those structures, on a 5×5×5 mesh (interpolated from a coarser one) with that cutoff at 450 eV and a search for lower electronic and magnetic states, and are extrapolated from a smearing of 0.1 eV to none. PBEsol, RPBE and optB86b-vdW gave single points on the coarse mesh, with spin only where r²SCAN has moments and with those structures stretched to each one's own lattice, and take r²SCAN's correction for the mesh.", "definitions": "A solution energy is that of putting one guest atom in the crystal, and is positive where that costs energy. The guest comes from hexagonal close-packed Zn. A removed host atom goes to a reservoir at either of two limits. Each is where the host meets that pure element (hexagonal close-packed Ru; face-centred cubic Al) or, if that comes first, where the other element's vacancies cost nothing. Each method has its own limits, which are named as in r²SCAN. These are outer bounds, which ignore antisites, the host's other compounds and any that the guest would form. A relaxation volume is by how much the defect would swell a free crystal, from the cell's pressure. The strain energy is roughly what that swelling would take off the solution energy, and hasn't been taken off. A route's highest saddle includes the making of any vacancy, and so is its activation energy in equilibrium, along its easiest direction. Routes and sites that aren't listed aren't compared, and may be lower.", "known_errors": "These solution energies haven't been checked against measurements. In compounds, activation energies were on average 51% off the measured ones, and 9 of 10 were too high. That misses our mark for the values. In tests, a final mesh 1.6 times as dense moved 9 solution energies by 0.03 eV on average (0.9% of their size, and 0.06 eV at most). Cells of twice the size moved 15 solution energies by 0.05 eV on average (1.4% of their size, and 0.19 eV at most). VASP in our DFT code's place moved 9 solution energies by 0.01 eV on average (0.3% of their size, and 0.03 eV at most).", "doubts": ["Some of these results are doubtful; see the notes after them."], "host": {"name": "RuAl", "structure": "CsCl type", "space_group": "Pm-3m (221)", "r²SCAN lattice constants, Å": [2.983, 2.983, 2.983], "r²SCAN bulk modulus, GPa": 220, "supercell": "108 sites, at least 12.66 Å from their images", "formation energy, eV per atom": {"r²SCAN": -0.71, "PBEsol": -0.63, "RPBE": -0.63, "optB86b-vdW": -0.63}, "r²SCAN mean Bader charges, e": {"Ru": -2.12, "Al": 2.12}, "r²SCAN chemical potentials, in eV from the pure elements'": {"Ru-rich": {"Ru": 0.0, "Al": -1.42}, "Al-rich": {"Ru": -1.42, "Al": 0.0}}}, "sites": {"on the Ru site": {"solution energy, eV": {"against pure Ru": {"r²SCAN": 0.32, "PBEsol": 0.42, "RPBE": 0.45, "optB86b-vdW": 0.42}, "Ru-rich": {"r²SCAN": 0.32, "PBEsol": 0.42, "RPBE": 0.45, "optB86b-vdW": 0.42}, "Al-rich": {"r²SCAN": -1.11, "PBEsol": -0.84, "RPBE": -0.82, "optB86b-vdW": -0.84}}, "agreement": "r²SCAN, PBEsol, RPBE and optB86b-vdW put its value against pure Ru from 0.32 to 0.45 eV, a spread of 41% of r²SCAN's value.", "in r²SCAN": {"guest's nearest atoms' distances, Å": {"Al": [2.69, 2.69, 2.69, 2.69, 2.69, 2.69, 2.69, 2.69], "Ru": [2.91, 2.91, 2.91, 2.92, 2.92, 2.92]}, "guest's Bader charge, e": -0.39, "guest's Bader volume, Å³": 14.8, "guest's moment, μB": 0.0, "relaxation volume, Å³": 1.6, "those distances in the perfect crystal, Å": {"Al": [2.58, 2.58, 2.58, 2.58, 2.58, 2.58, 2.58, 2.58], "Ru": [2.98, 2.98, 2.98, 2.98, 2.98, 2.98]}, "guest's distance from the site, Å": 0.0, "largest move of a host atom, Å": 0.1, "strain energy of the fixed cell, eV": 0.0, "atoms around the guest (x y z from it, Å)": "Al 1.55 1.55 1.55; Al 1.55 1.55 -1.55; Al -1.55 1.55 1.55; Al -1.55 1.55 -1.55; Al 1.55 -1.55 -1.55; Al 1.55 -1.55 1.55; Al -1.55 -1.55 1.55; Al -1.55 -1.55 -1.55; Ru 0.00 0.00 -2.91; Ru 0.00 0.00 2.91; Ru 0.00 2.91 0.00; Ru 2.92 0.00 0.00; Ru -2.92 0.00 0.00; Ru 0.00 -2.92 0.00"}}, "on the Al site": {"solution energy, eV": {"against pure Al": {"r²SCAN": 1.74, "PBEsol": 1.63, "RPBE": 1.66, "optB86b-vdW": 1.63}, "Ru-rich": {"r²SCAN": 0.32, "PBEsol": 0.38, "RPBE": 0.39, "optB86b-vdW": 0.37}, "Al-rich": {"r²SCAN": 1.74, "PBEsol": 1.63, "RPBE": 1.66, "optB86b-vdW": 1.63}}, "agreement": "r²SCAN, PBEsol, RPBE and optB86b-vdW put its value against pure Al from 1.63 to 1.74 eV, a spread of 6% of r²SCAN's value.", "in r²SCAN": {"guest's nearest atoms' distances, Å": {"Ru": [2.58, 2.58, 2.58, 2.58, 2.58, 2.58, 2.58, 2.58], "Al": [2.99, 2.99, 2.99, 2.99, 2.99, 2.99]}, "guest's Bader charge, e": 0.3, "guest's Bader volume, Å³": 10.5, "guest's moment, μB": 0.0, "relaxation volume, Å³": 0.1, "those distances in the perfect crystal, Å": {"Ru": [2.58, 2.58, 2.58, 2.58, 2.58, 2.58, 2.58, 2.58], "Al": [2.98, 2.98, 2.98, 2.98, 2.98, 2.98]}, "guest's distance from the site, Å": 0.0, "largest move of a host atom, Å": 0.01, "strain energy of the fixed cell, eV": 0.0, "atoms around the guest (x y z from it, Å)": "Ru 1.49 1.49 -1.49; Ru 1.49 1.49 1.49; Ru -1.49 1.49 -1.49; Ru -1.49 -1.49 1.49; Ru 1.49 -1.49 1.49; Ru -1.49 -1.49 -1.49; Ru 1.49 -1.49 -1.49; Ru -1.49 1.49 1.49; Al 0.00 0.00 -2.99; Al 0.00 0.00 2.99; Al 2.99 0.00 0.00; Al 0.00 2.99 0.00; Al -2.99 0.00 0.00; Al 0.00 -2.99 0.00"}}}, "compared": {"Ru-rich": {"lowest of these sites": {"r²SCAN": "Al site", "PBEsol": "Al site", "RPBE": "Al site", "optB86b-vdW": "Al site"}, "each route's highest saddle over the guest on its lowest site, eV": {"by Ru vacancies": {"r²SCAN": 3.91, "PBEsol": 4.07, "RPBE": 3.69, "optB86b-vdW": 3.84}, "by Al vacancies": {"r²SCAN": 5.56, "PBEsol": 5.65, "RPBE": 5.08, "optB86b-vdW": 5.34}}, "lowest of these routes": {"r²SCAN": "by Ru vacancies", "PBEsol": "by Ru vacancies", "RPBE": "by Ru vacancies", "optB86b-vdW": "by Ru vacancies"}}, "Al-rich": {"lowest of these sites": {"r²SCAN": "Ru site", "PBEsol": "Ru site", "RPBE": "Ru site", "optB86b-vdW": "Ru site"}, "each route's highest saddle over the guest on its lowest site, eV": {"by Ru vacancies": {"r²SCAN": 2.48, "PBEsol": 2.78, "RPBE": 2.36, "optB86b-vdW": 2.54}, "by Al vacancies": {"r²SCAN": 9.83, "PBEsol": 9.38, "RPBE": 8.83, "optB86b-vdW": 9.07}}, "lowest of these routes": {"r²SCAN": "by Ru vacancies", "PBEsol": "by Ru vacancies", "RPBE": "by Ru vacancies", "optB86b-vdW": "by Ru vacancies"}}}, "notes_on_the_results": {"doubts": ["The route by Ru vacancies has doubts, which its own record lists.", "The route by Al vacancies has doubts, which its own record lists."]}, "run_times": ["r²SCAN relaxation of the perfect supercell, in our DFT code (108 atoms): 33 s on 16 vCPUs (AMD EPYC).", "r²SCAN single points at the full cutoff, on the fine mesh with a search for lower electronic states, and on the coarse mesh, in our DFT code, 3 runs (108 atoms): 821 to 1,152 s each on 16 vCPUs (AMD EPYC).", "single points in PBEsol, RPBE, optB86b-vdW, in our DFT code, 3 runs (108 atoms): 70 to 121 s each on 8 vCPUs (AMD EPYC).", "relaxations of a reference crystal or molecule in each functional, in our DFT code, 8 runs (1 to 2 atoms): 5 to 14 s each on 8 vCPUs (AMD EPYC).", "a search for single sites' forms with the learned potential PET-MAD-S 1.6, which only proposes structures, 2 runs (108 atoms): 34 to 65 s each on 4 vCPUs (AMD EPYC).", "r²SCAN relaxations of one site, in our DFT code, 2 runs (108 atoms): 38 to 55 s each on 8 vCPUs (AMD EPYC)."]}